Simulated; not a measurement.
{"formula": "CsKPdH4", "space_group": "I-4m2", "property": "refractive index and optical absorption", "method": {"name": "r²SCAN by independent particles, moved to HSE06's gap, without excitons, local fields, phonons or spin–orbit coupling", "program": "dft", "known_error": "In our tests on 54 crystals with direct gaps over 1.2 eV, it missed the refractive index measured below the gap by 3% on average, while Abbe numbers were about a quarter too high, and absorption near the edge was often only half the measured."}, "notes": ["The onsets share the error of HSE06's gap. In our tests on nine compounds of Pd, Pt or Ir without moments, none an oxide, fluoride or chloride, HSE06 missed the measured gap by 0.3 eV on average, either way.", "Coordinates of k are in the reciprocal axes of the conventional cell.", "The remaining notes are on the crystal's structure and ground state.", "The gap in r²SCAN is typically 20 to 30% too narrow, by our tests."], "caution": "Some of these results are doubtful; see the notes after them.", "structure": {"cell": {"a": 6.139, "c": 8.233}, "sites": [["Cs", "2a", 0, 0, 0], ["K", "2b", 0, 0, 0.5], ["Pd", "2c", 0, 0.5, 0.25], ["H", "8h", 0.1898, 0.6898, 0.25]], "relaxed_in": "r²SCAN", "starting_structure": "a calculated one from the Open Quantum Materials Database"}, "values": {"refractive_index_at_long_wavelengths": 1.72, "electronic_permittivity": 2.95, "refractive_index_at_589_nm": 1.77, "refractive_index_at_589_nm_by_polarisation": {"across c": 1.78, "along c": 1.76}, "birefringence_at_long_wavelengths": 0.037, "birefringence_at_589_nm": 0.026, "abbe_number": 17, "onset_of_direct_absorption_at_1_per_μm_eV": 3.73, "onset_above_band_gap_eV": 0.05, "onset_of_direct_absorption_at_10_per_μm_eV": 4.37, "direct_absorption_at_589_nm_per_μm": 0, "efficiency_of_an_ideal_solar_cell_0.5_μm_thick_by_direct_absorption_percent": 0.4}, "ground_state": {"method": "r²SCAN", "program": "dft", "energy_above_hull_meV_per_atom": 26, "magnetic_order": "none"}, "notes_on_the_results": {"notes": ["Every transition is moved up by 0.82 eV, which makes the least direct gap 3.72 eV, as in HSE06. The band gap in HSE06 is 3.68 eV, and without phonons nothing is absorbed between the two.", "The transition across r²SCAN's least direct gap, at the zone-boundary point k = (0, 0, 1), is allowed: its Kane energy 2|p|²/m is 1.02 eV, as a mean over polarisations (0.00 across c and 3.1 along c).", "Some polarisation reaches 1 per μm at 3.72 eV, and at 4.31 eV all of them do, a spread of 0.59 eV. By axis, it is first reached at 4.31 eV across c and 3.72 eV along c.", "Up to 11 eV, the mean ε₂, smoothed by 0.1 eV, has peaks of 4.5 at 5.4 eV and 2.2 at 7.8 eV.", "Spin–orbit coupling, which is left out, narrows the band gap by 0.06 eV, and may move the onsets by as much."]}, "run_times": {"this_property": ["HSE06 single point with band energies (7 atoms, 75 k-points, bands at 5 k-points): 27 s on 16 vCPUs (Intel Xeon).", "r²SCAN single point with independent-particle optics (7 atoms, 5×5×5 k-mesh, 55 bands, k·p interpolation between the k-points): 37 s on 4 vCPUs (AMD EPYC).", "r²SCAN single point with independent-particle optics (7 atoms, 5×5×5 k-mesh, 1 k-point for the optics, 19 empty bands): 9 s on 4 vCPUs (Intel Xeon).", "Together these used 10 vCPU-minutes."]}}